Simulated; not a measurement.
{"formula": "CaPt5Sn2", "space_group": "Immm", "property": "optical response and colour of a metal", "method": {"name": "r²SCAN", "program": "dft", "known_error": "In our tests on 21 metals, its reflectance near 633 nm missed the measured one by 4 percentage points in the median, but by 19 to 28 in copper, TiN and AuAl₂, and in an earlier test by 38 in VN."}, "notes": ["The spectrum is that of independent particles, without local fields or spin–orbit coupling. The free electrons' damping isn't calculated, but taken as 0.1 eV. The transitions between bands are smeared by 0.1 eV, and their lifetimes, which would smooth peaks and dips, are left out.", "A reflectance is a flat surface's at normal incidence, and the colour is that of its mirror reflection in daylight. They and ε are means over polarisations. The film is free-standing and has that mean ε, and the sunlight is AM1.5G. The sphere is far smaller than the wavelength, and a value for a range is a mean over photon energy.", "The lowest plasmon is taken as the first energy at which ε₁ rises through zero with an ε₂ under 2, or under 5 if that zero is sharp. The strongest peak of energy loss can lie far higher. Over 8 eV ε₁ often grazes zero, so the plasmon can be many eV wide, and another zero could have counted. Its energy hasn't been tested against measurement."], "values": {"unscreened_plasma_energy_of_free_electrons_eV": 3.77, "least_unscreened_plasma_energy_over_polarisations_eV": 2.78, "polarisation_of_plasmon_and_onset": "along b", "lowest_plasmon_eV": 12.67, "interband_onset_eV": null, "reflectance_percent": {"450 nm": 56, "550 nm": 62, "633 nm": 61, "650 nm": 61}, "permittivity_at_633_nm": {"ε1": -4.9, "ε2": 26}, "interband_ε2": {"0.5 eV": 57, "0.75 eV": 56, "1 eV": 38, "1.25 eV": 28, "1.5 eV": 25, "2 eV": 25, "3 eV": 9.1, "5 eV": 6.5}, "plasmonic_quality_−ε1/ε2_at_633_nm": 0.19, "colour_CIELAB": {"L*": 83, "a*": -2, "b*": 5, "C*": 5}, "sunlight_absorbed_by_an_opaque_piece_percent": 39, "daylight_through_a_10_nm_film_percent": 21, "width_of_hyperbolic_range_eV": 0.0, "absorption_of_a_small_sphere_in_water_um2_per_um3": {"400 to 700 nm": 18, "700 to 1350 nm": 5.0}, "mean_interband_ε2_from_800_to_2500_nm": 40}, "structure": {"cell": {"a": 3.919, "b": 7.394, "c": 10.657}, "sites": [["Ca", "2a", 0, 0, 0], ["Pt", "2d", 0.5, 0, 0.5], ["Pt", "8l", 0, 0.1964, 0.3688], ["Sn", "4j", 0.5, 0, 0.2493]], "relaxed_in": "r²SCAN", "starting_structure": "a guess, made by putting other elements into a known structure and scaling its cell"}, "ground_state": {"method": "r²SCAN", "program": "dft", "energy_above_hull_meV_per_atom": 161, "magnetic_order": "none"}, "notes_on_the_results": {"notes": ["The free electrons' plasma energy is 3.77 eV (2.8 along a, 5.0 along b and 3.2 along c). The plasmon is given for light polarised along b, where the crystal conducts best. That polarisation's ε₁ first rises through zero at 1.51 eV, but with an ε₂ of 22 that is too damped to count as a plasmon. The lowest zero that is sharp, or has little loss, is the plasmon at 12.67 eV.", "For light polarised along b, the ε₂ of the transitions between bands is already over 1 at 0.3 eV, the lowest energy that is looked at, so no onset is given. A clear window, in which it stays under 1 just above the plasmon, is looked for only where the plasmon lies under 5 eV.", "At 633 nm, depending on the polarisation, it reflects 59% along a, 62% along b and 62% along c, a contrast of 3 points.", "The absorption of a small sphere of it in water has no strong, clear peak between 0.5 and 5 eV, but rises to 61 μm² per μm³ by 5 eV. The sphere's plasmon needs ε₁ near −3.5 and a small ε₂.", "From 3.51 eV to 5.32 eV, ε₁ is negative for one polarisation and positive for another, and that is the widest of several such stretches. But to count as hyperbolic it has to be larger in size than ε₂ in both, and no such range is 0.05 eV wide. Within that stretch it comes nearest at 5.08 eV, where ε is 1.1 + 6.0i along a, 0.97 + 7.8i along b and −0.89 + 5.5i along c."]}, "run_times": {"this_property": ["r²SCAN single point with independent-particle optics (8 atoms, 400 k-points, 100-point k-mesh for the optics, 141 bands, k·p interpolation between the k-points): 2.0 min on 4 vCPUs (AMD EPYC)."]}}